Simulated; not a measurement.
{"formula": "CuBrCl4", "space_group": "C2/c", "property": "magnetic ground state among collinear orders", "method": {"name": "r²SCAN+rVV10", "program": "dft", "known_error": "On insulators without a U in our tests, it told rightly whether a magnet has a net moment or is an antiferromagnet in 124 of 135, missed measured ordered moments by 0.4 μB on average, and gave an order to 9 of 22 that really have none. Its competing phases and elements may have used any of our builds. Put on one zero, their energies agreed within 0.13 meV per atom in nine of ten, but about one magnetic run in fifty ended in another state."}, "notes": ["The moments are spins alone, and a site's is that within a sphere whose radius is about 0.4 of its atom's shortest bond.", "A label such as Cl1 counts that element's sites, in the structure's order.", "Without a U, the gap in r²SCAN+rVV10 of a compound with moments on an open d shell can be several times too narrow."], "caution": "Some of these results are doubtful; see the notes after them.", "structure": {"cell": {"a": 7.194, "b": 15.799, "c": 5.93, "beta": 96.48}, "sites": [["Cu", "4e", 0, 0.0523, 0.25], ["Br", "4e", 0, 0.6532, 0.25], ["Cl", "8f", 0.1867, 0.0492, 0.5924], ["Cl", "8f", 0.1782, 0.1627, 0.113]], "relaxed_in": "r²SCAN+rVV10", "starting_structure": "a calculated one from the Alexandria database"}, "values": {"magnetic_order": "antiferromagnetic", "kind_of_order_is_decided_in_this_method": true, "net_moment_μB_per_formula_unit": 0.0, "site_moments_μB": {"Cu": [0.78, -0.78], "Br": [0.07, -0.07], "Cl1": [0.28, -0.28], "Cl2": [0.16, -0.16]}, "list_of_orders": [{"order": "the ground state's order (spins opposed in none of the Cu–Cu pairs at 3.39 Å, none at 7.27 Å and all at 7.59 Å)", "energy_meV_per_magnetic_atom": -3.6}, {"order": "spins opposed in none of the Cu–Cu pairs at 3.39 Å, all at 7.27 Å and half at 7.59 Å", "energy_meV_per_magnetic_atom": -3.2}, {"order": "parallel spins", "energy_meV_per_magnetic_atom": 0}, {"order": "spins opposed in half of the Cu–Cu pairs at 3.39 Å, all at 7.27 Å and none at 7.59 Å", "energy_meV_per_magnetic_atom": 20}, {"order": "spins opposed in all of the Cu–Cu pairs at 3.39 Å, all at 7.27 Å and half at 7.59 Å", "energy_meV_per_magnetic_atom": 42}]}, "ground_state": {"method": "r²SCAN+rVV10", "program": "dft", "energy_above_hull_meV_per_atom": 71}, "notes_on_the_results": {"notes": ["By their coarse meshes of k-points, the list's energies can be several meV off.", "Spins are parallel out to 7.19 Å, and opposed in half of the Cu–Cu pairs at 7.64 Å and in all at 7.95 Å. The spins form alternating (100) layers, 3.6 Å apart.", "This is the lowest state found from 15 collinear starts. The list's distances and energies, per Cu, are from rougher runs with fewer k-points, on the structure relaxed from parallel spins. With the two compared states relaxed and with the full k-points, this state lies 5.6 meV per Cu below parallel spins. The list leaves out further states, from +24 up."]}}